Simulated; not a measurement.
{"formula": "LaSc4Pd5", "space_group": "P4/mmm", "property": "optical response and colour of a metal", "method": {"name": "r²SCAN", "program": "dft", "known_error": "In our tests on 21 metals, its reflectance near 633 nm missed the measured one by 4 percentage points in the median, but by 19 to 28 in copper, TiN and AuAl₂, and in an earlier test by 38 in VN."}, "notes": ["The spectrum is that of independent particles, without local fields or spin–orbit coupling. The free electrons' damping isn't calculated, but taken as 0.1 eV. The transitions between bands are smeared by 0.1 eV, and their lifetimes, which would smooth peaks and dips, are left out.", "A reflectance is a flat surface's at normal incidence, and the colour is that of its mirror reflection in daylight. They and ε are means over polarisations. The film is free-standing and has that mean ε, and the sunlight is AM1.5G. The sphere is far smaller than the wavelength, and a value for a range is a mean over photon energy. The dip is the lowest clear local minimum from 390 to 750 nm, and its place is only rough.", "r²SCAN misplaces the f levels of La, so the transitions from or to them are unreliable.", "The lowest plasmon is taken as the first energy at which ε₁ rises through zero with an ε₂ under 2, or under 5 if that zero is sharp. The strongest peak of energy loss can lie far higher. Over 8 eV ε₁ often grazes zero, so the plasmon can be many eV wide, and another zero could have counted. Its energy hasn't been tested against measurement."], "values": {"unscreened_plasma_energy_of_free_electrons_eV": 4.91, "least_unscreened_plasma_energy_over_polarisations_eV": 2.45, "polarisation_of_plasmon_and_onset": "across c", "lowest_plasmon_eV": 10.8, "interband_onset_eV": null, "reflectance_percent": {"450 nm": 34, "550 nm": 45, "633 nm": 56, "650 nm": 58}, "permittivity_at_633_nm": {"ε1": -5.0, "ε2": 8.2}, "dip_in_reflectance": {"wavelength_nm": 400, "reflectance_percent": 27}, "interband_ε2": {"0.5 eV": 52, "0.75 eV": 54, "1 eV": 27, "1.25 eV": 18, "1.5 eV": 13, "2 eV": 7.8, "3 eV": 5.8, "5 eV": 12}, "plasmonic_quality_−ε1/ε2_at_633_nm": 0.61, "colour_CIELAB": {"L*": 74, "a*": 2, "b*": 15, "C*": 15}, "sunlight_absorbed_by_an_opaque_piece_percent": 38, "daylight_through_a_10_nm_film_percent": 46, "width_of_hyperbolic_range_eV": 0.0, "absorption_of_a_small_sphere_in_water_um2_per_um3": {"400 to 700 nm": 29, "700 to 1350 nm": 6.1}, "mean_interband_ε2_from_800_to_2500_nm": 32}, "structure": {"cell": {"a": 3.346, "c": 16.992}, "sites": [["La", "1a", 0, 0, 0], ["Sc", "2g", 0, 0, 0.2148], ["Sc", "2g", 0, 0, 0.4052], ["Pd", "1d", 0.5, 0.5, 0.5], ["Pd", "2h", 0.5, 0.5, 0.1303], ["Pd", "2h", 0.5, 0.5, 0.3136]], "relaxed_in": "r²SCAN", "starting_structure": "a calculated one from the Alexandria database"}, "ground_state": {"method": "r²SCAN", "program": "dft", "energy_above_hull_meV_per_atom": 18, "magnetic_order": "none"}, "notes_on_the_results": {"notes": ["The free electrons' plasma energy is 4.91 eV (5.8 across c and 2.4 along c). The plasmon is given for light polarised across c, where the crystal conducts best. That polarisation's ε₁ first rises through zero at 2.65 eV, but with an ε₂ of 6.9 that is too damped to count as a plasmon. The lowest zero that is sharp, or has little loss, is the plasmon at 10.80 eV.", "Up to 8 eV, the mean ε₂ of the transitions between bands has a local peak of 14 at 4.7 eV. For light polarised across c, the ε₂ of the transitions between bands is already over 1 at 0.3 eV, the lowest energy that is looked at, so no onset is given. A clear window, in which it stays under 1 just above the plasmon, is looked for only where the plasmon lies under 5 eV.", "At 633 nm, by axis, ε is −4.0 + 8.8i across c and −6.9 + 7.0i along c. Depending on the polarisation, it reflects 52% across c and 64% along c, a contrast of 11 points by the unrounded values.", "Between 0.5 and 5 eV, a small sphere of it in water absorbs with its most prominent peak at 2.53 eV, where its cross-section for each volume is 34 μm² per μm³ and ε is −0.73 + 6.5i for the polarisation that absorbs most. By 5 eV that cross-section has risen further, to 42. The sphere's plasmon needs ε₁ near −3.5 and a small ε₂.", "From 0.31 eV to 0.71 eV, ε₁ is negative for one polarisation and positive for another. But to count as hyperbolic it has to be larger in size than ε₂ in both, and no such range is 0.05 eV wide. Within that stretch it comes nearest at 0.48 eV, where ε is −160 + 57i across c and 44 + 105i along c."]}, "run_times": {"this_property": ["r²SCAN single point with independent-particle optics (10 atoms, 324 k-points, 162-point k-mesh for the optics, 191 bands, k·p interpolation between the k-points): 86 s on 4 vCPUs (AMD EPYC)."]}}